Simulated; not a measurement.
{"formula": "Mn2Fe(PO4)3", "space_group": "C2/c", "property": "electric field gradients and quadrupole couplings", "method": {"name": "r²SCAN+U (U = 1.7 eV on Mn and 2.5 eV on Fe)", "program": "dft", "known_error": "In our tests on 74 crystals, none a known magnet or with a U, 83 quadrupole couplings lay typically 10% from the measured ones, but small ones can be far off, and in four salts with nearly degenerate d orbitals Fe's Mössbauer splittings were mostly 1.6 to 3 times too large."}, "notes": ["The gradients are for atoms at rest. Vzz is the tensor's principal value of largest size. A coupling is the size of eQVzz/h, for the isotope's tabulated quadrupole moment Q (Stone, IAEA, INDC(NDS)-0833, 2021). A site's number counts its element's sites in the structure's order.", "The gradients are those of the magnetic state, whose order, uneven filling of the orbitals or slight distortion can give a site a gradient or an asymmetry that the structure's symmetry forbids. Where it makes a site's atoms differ, the largest is given. An NQR line leaves out the hyperfine field of that order, which would split it.", "The remaining notes are on the crystal's structure and ground state.", "In our tests on oxides, the gap in r²SCAN with a U missed measured ones by 0.5 eV on average, and was about as often too wide as too narrow.", "r²SCAN+U can choose the wrong magnetic order, or give one to a crystal that really has none.", "With a U, an order of the d orbitals can distort a crystal far more than it really does."], "caution": "Some of these results are doubtful; see the notes after them.", "structure": {"cell": {"a": 14.088, "b": 8.511, "c": 8.644, "beta": 124.43}, "sites": [["Mn", "8f", 0.1054, 0.2452, 0.1446], ["Fe", "4c", 0.25, 0.25, 0], ["P", "4e", 0, 0.5367, 0.25], ["P", "8f", 0.1509, 0.1001, 0.5502], ["O", "8f", 0.0365, 0.145, 0.5158], ["O", "8f", 0.0468, 0.4357, 0.1632], ["O", "8f", 0.1001, 0.3543, 0.8938], ["O", "8f", 0.1658, 0.1481, 0.3992], ["O", "8f", 0.1707, 0.0835, 0.0675], ["O", "8f", 0.24, 0.1677, 0.7512]], "relaxed_in": "r²SCAN+U (U = 1.7 eV on Mn and 2.5 eV on Fe)", "starting_structure": "a calculated one from the Alexandria database"}, "values": {"sites": {"Mn": {"Vzz_1e21_V_per_m2": -6.23, "asymmetry": 0.17, "Vzz_axis": "towards a neighbouring O", "isotope": "55Mn", "quadrupole_coupling_size_MHz": 49.7, "highest_NQR_line_MHz": 14.8}, "Fe": {"Vzz_1e21_V_per_m2": -7.47, "asymmetry": 0.93}, "P1": {"Vzz_1e21_V_per_m2": 2.0, "asymmetry": 0.14}, "P2": {"Vzz_1e21_V_per_m2": -2.97, "asymmetry": 0.86}, "O1": {"Vzz_1e21_V_per_m2": 11.0, "asymmetry": 0.28, "isotope": "17O", "quadrupole_coupling_size_MHz": 6.82, "highest_NQR_line_MHz": 2.02}, "O2": {"Vzz_1e21_V_per_m2": 11.5, "asymmetry": 0.14, "isotope": "17O", "quadrupole_coupling_size_MHz": 7.11, "highest_NQR_line_MHz": 2.13}, "O3": {"Vzz_1e21_V_per_m2": 10.4, "asymmetry": 0.41, "isotope": "17O", "quadrupole_coupling_size_MHz": 6.45, "highest_NQR_line_MHz": 1.88}, "O4": {"Vzz_1e21_V_per_m2": 9.69, "asymmetry": 0.14, "isotope": "17O", "quadrupole_coupling_size_MHz": 6.0, "highest_NQR_line_MHz": 1.79}, "O5": {"Vzz_1e21_V_per_m2": -9.91, "asymmetry": 0.95, "isotope": "17O", "quadrupole_coupling_size_MHz": 6.14, "highest_NQR_line_MHz": 1.64}, "O6": {"Vzz_1e21_V_per_m2": -10.1, "asymmetry": 0.95, "isotope": "17O", "quadrupole_coupling_size_MHz": 6.23, "highest_NQR_line_MHz": 1.66}}}, "ground_state": {"method": "r²SCAN+U", "program": "dft", "energy_above_hull_meV_per_atom": 76, "magnetic_order": "ferrimagnetic", "kind_of_order_is_decided_in_this_method": false}, "notes_on_the_results": {"notes": ["By Löwdin's projections, Mn's d orbitals hold 4.95 electrons, and dxy + dx²−y² − (dxz + dyz)/2 − dz² is −0.45, with z along the axis of Vzz. These counts move charge from anions to cations, so they compare only between sites with like neighbours, and to about 0.03 electron. A positive imbalance makes Vzz more positive, but uneven p orbitals, which aren't counted, often outweigh it.", "Where the asymmetry is near 1, Vzz's sign and axis say little.", "The remaining notes are on the crystal's structure and ground state.", "The crystal's relaxation began in space group R-3c with 36 atoms in the primitive cell, and didn't keep that symmetry.", "Another structure of this formula, one from the Materials Project in space group Pm, lies 63 meV per atom below the crystal.", "The magnetic order is undecided, since the lowest states are too close to rank with confidence.", "The gap depends on the order: in r²SCAN+U and on the same k-points, another state, with opposed spins and no net moment, has a gap that is 0.19 eV wider.", "The electrons with a U may settle in several states, and this is the lowest that a search found in this cell."]}, "run_times": {"this_property": ["r²SCAN+U single point with electric field gradients (36 atoms, 108 k-points, spin-polarised): 2.7 min on 16 vCPUs (Intel Xeon).", "r²SCAN+U single point (36 atoms, 108 k-points, spin-polarised): 2.9 min on 16 vCPUs (Intel Xeon).", "Together these used 90 vCPU-minutes."]}}